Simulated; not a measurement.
{"material": "amorphous Al₆₇Li₃₃ oxide", "family": "silicate glasses and oxynitrides", "design": {"base": "Al", "second": "Li", "second_percent": 33, "third": null, "third_percent": 0, "fourth": null, "fourth_percent": 0, "nitrogen": 0}, "nominal_atomic_percent": {"Al": 30.88, "Li": 15.21, "O": 53.92}, "method": "One cell of this glass, which learned potentials quenched from the melt and DFT then relaxed. One cell's values scatter about the glass's. Springs kept the hot anions from pairing. So fast a quench leaves more disorder than a real glass has, and the composition may really crystallise or unmix. VASP then calculated the cells in r²SCAN+rVV10 at one k-point, without spin. A cell counts as relaxed if no force is over 0.15 eV/Å. A learned potential proposes how the ions follow a strain or a field, and directions in which it slides are pinned. That can leave one cell's modulus a fifth too high. The moduli are Voigt's averages, an upper bound. Neighbours are counted within 1.32 times the cation's usual distance to its three nearest anions, and their means are over the cations. The mean bond length averages each kind of bond's median. The formation energy is from the elements' crystals and molecules, whose runs had their own cutoff and k-meshes, with no correction. The electrons' responses are plain r²SCAN's. The spectrum is of independent electrons on a finer mesh, with the empty bands raised by HSE06's shift. Tauc's line is fitted where α is 30,000 to 200,000 per cm, and no gap is given where it ends well below the cells' lowest transitions. The index is at 633 nm, from ε∞ in a finite field, with that spectrum's dispersion.", "check_against_measurements": {"summary": "Against measurements on dense films and bulk glasses of oxides and oxynitrides, this method's mean error, and its root-mean-square error in a change, were: density 1% low and 5% (45 cases); Young's modulus 18% low and 21% (29 cases); index 1% high and 3% (34 cases); dielectric constant κ 3% low and 37% (76 cases); Tauc gap 13% low and 23% (31 cases, and 1 with no value). Over amorphous materials of all sorts, they were 1% high and 2% for 50 bond lengths, and 1% high and 13% for 53 coordination numbers. No formation energy or thermal conductivity was compared.", "properties": {"density": {"bar": "met", "least_change_taken_as_resolved": "12%"}, "Young's modulus": {"bar": "missed, with an error in a change of 21% (23% among films), against a bar of 11% and 64% for predicting no change", "least_change_taken_as_resolved": "26%"}, "refractive index": {"bar": "missed, with an error in a change of 4.1% among films, against a bar of 3.5% and 19% for predicting no change", "least_change_taken_as_resolved": "7%"}, "dielectric constant κ": {"bar": "missed, with an error in a change of 37% (45% among films), against a bar of 15% and 90% for predicting no change", "least_change_taken_as_resolved": "45%"}, "Tauc gap": {"bar": "missed, with an error in a change of 23%, against a bar of 9% and 39% for predicting no change", "least_change_taken_as_resolved": "26%"}, "mean bond length": {"bar": "missed, with an error in a change of 2.7% among films, against a bar of 2% and 22% for predicting no change", "least_change_taken_as_resolved": "4%"}, "mean coordination number": {"bar": "missed, with an error in a change of 13% (15% among films), against a bar of 10% and 69% for predicting no change", "least_change_taken_as_resolved": "17%"}}}, "atoms_in_the_cell": {"Al": 31, "Li": 15, "O": 54}, "density_g_per_cm3": 2.741, "youngs_modulus_gpa": 111.013, "mean_coordination": 4.217, "mean_bond_length_angstrom": 1.843, "formation_energy_ev_per_atom": -3.014, "static_dielectric_constant": 8.548, "refractive_index": 1.63, "tauc_gap_ev": 5.65, "bulk_modulus_gpa": 69.089, "shear_modulus_gpa": 45.047, "electronic_dielectric_constant": 2.618, "hse06_gap_between_levels_at_gamma_ev": 5.6, "failures": [], "structure_from_the_learned_potential": {"cubic_cell_side_angstrom": 10.293, "positions_angstrom": {"Al": [[0.887, 3.903, 4.524], [1.316, 5.158, 1.514], [7.026, 0.283, 9.431], [4.229, 1.16, 4.71], [9.927, 7.956, 9.813], [6.3, 2.273, 6.102], [0.404, 2.694, 7.183], [2.443, 2.499, 2.536], [8.782, 0.104, 7.016], [4.982, 8.75, 9.266], [1.127, 0.206, 8.505], [3.967, 1.082, 7.831], [9.241, 5.829, 3.705], [2.39, 2.842, 9.74], [2.106, 9.811, 3.093], [8.649, 5.364, 8.306], [7.082, 8.576, 1.38], [2.919, 9.095, 6.033], [4.781, 7.123, 5.444], [0.991, 4.999, 8.526], [6.228, 6.077, 10.077], [9.988, 7.856, 2.169], [8.222, 3.336, 3.081], [2.612, 7.924, 0.811], [5.502, 3.3, 9.109], [6.183, 5.99, 2.94], [1.861, 6.381, 5.747], [10.205, 8.19, 4.965], [7.753, 2.161, 0.776], [7.127, 0.87, 3.361], [6.44, 4.88, 6.383]], "Li": [[3.433, 6.326, 3.137], [7.468, 8.464, 4.294], [1.6, 7.78, 8.057], [4.145, 6.334, 8.188], [3.98, 4.838, 1.142], [7.236, 7.692, 7.696], [10.257, 1.297, 0.889], [6.071, 9.838, 6.762], [3.028, 0.57, 0.741], [10.285, 1.08, 4.145], [3.995, 4.249, 4.447], [3.119, 4.285, 6.889], [5.085, 3.132, 2.479], [8.732, 2.678, 5.409], [8.692, 5.049, 1.064]], "O": [[3.134, 9.25, 1.825], [1.818, 3.322, 8.019], [9.087, 9.335, 5.664], [2.125, 6.002, 7.565], [8.99, 3.203, 1.414], [6.733, 2.269, 2.265], [2.583, 0.051, 7.427], [7.7, 9.53, 8.119], [8.596, 1.7, 3.815], [0.216, 6.373, 4.991], [4.845, 5.626, 6.374], [6.108, 9.42, 0.2], [10.159, 1.1, 7.663], [1.39, 8.231, 6.157], [6.103, 7.083, 4.322], [1.482, 3.935, 2.814], [3.336, 8.215, 9.537], [7.713, 5.122, 2.858], [5.8, 7.257, 8.849], [4.773, 4.988, 2.876], [3.168, 7.178, 4.768], [10.027, 6.377, 8.949], [0.307, 9.014, 8.661], [2.687, 6.272, 1.456], [10.184, 6.006, 2.101], [5.035, 4.795, 9.905], [6.754, 3.674, 5.085], [7.727, 1.441, 6.612], [5.959, 0.892, 4.678], [8.709, 8.083, 0.822], [8.888, 7.565, 3.6], [1.395, 4.405, 10.194], [4.587, 8.579, 6.443], [8.447, 0.654, 0.241], [2.253, 4.679, 5.269], [3.74, 2.441, 3.693], [3.967, 2.43, 8.924], [6.576, 2.086, 9.762], [4.477, 1.822, 6.333], [1.617, 1.206, 9.86], [7.148, 9.548, 2.793], [3.247, 2.787, 1.046], [0.861, 8.104, 0.794], [5.222, 0.024, 8.416], [0.573, 2.456, 5.473], [0.696, 8.821, 3.42], [6.15, 3.529, 7.507], [7.689, 5.955, 6.984], [6.25, 6.942, 1.387], [3.043, 10.146, 4.598], [9.459, 4.153, 4.208], [7.718, 5.242, 9.764], [9.795, 4.132, 7.761], [1.427, 1.079, 2.616]]}}, "structure_relaxed_by_dft": {"cubic_cell_side_angstrom": 10.302, "positions_angstrom": {"Al": [[0.89, 3.915, 4.529], [1.315, 5.164, 1.521], [7.03, 0.288, 9.442], [4.227, 1.161, 4.713], [9.932, 7.963, 9.832], [6.295, 2.274, 6.105], [0.409, 2.694, 7.188], [2.443, 2.501, 2.539], [8.783, 0.097, 7.028], [4.992, 8.762, 9.276], [1.117, 0.201, 8.513], [3.967, 1.074, 7.844], [9.247, 5.835, 3.71], [2.388, 2.837, 9.752], [2.109, 9.816, 3.103], [8.662, 5.359, 8.32], [7.086, 8.582, 1.385], [2.913, 9.111, 6.049], [4.781, 7.136, 5.439], [0.998, 4.996, 8.542], [6.227, 6.079, 10.084], [10.0, 7.867, 2.179], [8.247, 3.344, 3.067], [2.614, 7.937, 0.811], [5.496, 3.3, 9.118], [6.194, 5.993, 2.939], [1.863, 6.381, 5.756], [10.211, 8.188, 4.971], [7.779, 2.179, 0.756], [7.135, 0.885, 3.35], [6.443, 4.882, 6.393]], "Li": [[3.454, 6.357, 3.121], [7.475, 8.485, 4.306], [1.576, 7.779, 8.057], [4.142, 6.35, 8.195], [3.97, 4.834, 1.136], [7.257, 7.694, 7.695], [10.278, 1.255, 0.9], [6.087, 9.863, 6.764], [3.052, 0.573, 0.736], [10.301, 1.091, 4.152], [3.989, 4.269, 4.45], [3.143, 4.28, 6.905], [5.092, 3.132, 2.478], [8.723, 2.698, 5.414], [8.708, 5.072, 1.062]], "O": [[3.141, 9.257, 1.836], [1.819, 3.323, 8.033], [9.091, 9.328, 5.683], [2.122, 6.005, 7.575], [9.018, 3.218, 1.402], [6.757, 2.29, 2.25], [2.576, 0.052, 7.439], [7.711, 9.534, 8.141], [8.605, 1.71, 3.81], [0.212, 6.37, 5.004], [4.851, 5.638, 6.375], [6.119, 9.427, 0.201], [10.165, 1.097, 7.657], [1.391, 8.232, 6.16], [6.105, 7.09, 4.316], [1.492, 3.943, 2.819], [3.345, 8.227, 9.547], [7.723, 5.128, 2.857], [5.811, 7.268, 8.861], [4.782, 4.995, 2.87], [3.166, 7.17, 4.766], [10.036, 6.374, 8.975], [0.298, 9.019, 8.673], [2.684, 6.283, 1.448], [10.201, 6.019, 2.114], [5.03, 4.802, 9.905], [6.773, 3.678, 5.1], [7.703, 1.416, 6.624], [5.958, 0.923, 4.657], [8.716, 8.093, 0.834], [8.899, 7.573, 3.608], [1.408, 4.405, 10.211], [4.583, 8.594, 6.438], [8.461, 0.66, 0.235], [2.253, 4.677, 5.289], [3.736, 2.446, 3.699], [3.966, 2.422, 8.936], [6.585, 2.093, 9.764], [4.484, 1.801, 6.343], [1.61, 1.2, 9.869], [7.151, 9.567, 2.792], [3.248, 2.779, 1.045], [0.861, 8.116, 0.8], [5.231, 0.026, 8.429], [0.576, 2.464, 5.475], [0.699, 8.826, 3.431], [6.131, 3.527, 7.51], [7.701, 5.948, 6.995], [6.263, 6.945, 1.384], [3.039, 10.158, 4.608], [9.475, 4.156, 4.197], [7.715, 5.236, 9.771], [9.807, 4.129, 7.777], [1.431, 1.078, 2.625]]}}, "run_times": ["melt and quench on the learned potential PET-MAD-S 1.6 (with VASP's single points, to correct its pressure), 6 runs (99 to 100 atoms): 6,442 to 6,664 s each on 4 vCPUs (AMD EPYC).", "r²SCAN+rVV10 relaxation in VASP, 6 runs (99 to 100 atoms): 223 to 460 s each on 16 vCPUs (AMD EPYC).", "r²SCAN response to a field in VASP, 4 runs (99 to 100 atoms): 722 to 886 s each on 16 vCPUs (AMD EPYC, Intel Xeon).", "r²SCAN+rVV10 force constants in VASP, 4 runs (99 to 100 atoms): 583 to 785 s each on 16 vCPUs (AMD EPYC).", "r²SCAN+rVV10 elastic constants in VASP, 6 runs (99 to 100 atoms): 568 to 972 s each on 16 vCPUs (AMD EPYC).", "HSE06 levels in VASP, 4 runs (99 to 100 atoms): 69 to 130 s each on 16 vCPUs (AMD EPYC, Intel Xeon).", "r²SCAN optical spectrum in VASP, 4 runs (99 to 100 atoms): 331 to 570 s each on 16 vCPUs (AMD EPYC, Intel Xeon)."]}